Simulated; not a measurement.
{"material": "amorphous SiO₂/largely crystalline HfO₂ with an oxide layer of 50% Lu and 50% Pm", "family": "dipole layers between amorphous silica and largely crystalline hafnia", "design": {"dopant": "Lu", "codopant": "Pm", "share": 50}, "added_cations_1e14_per_cm2": {"Lu": 3.63, "Pm": 3.63}, "method": "Learned potentials made this structure. NEP89 quenched the two films, and PET-MAD relaxed them, and then, with every mass set to 25 u, melted the middle of the stack at 5000 K, held it at 3200 K for 4.5 ps, cooled it to 1400 K in 9 ps and then to 100 K, and relaxed it. r²SCAN in our DFT code at 500 eV (PAW, Γ point, dipole correction) then relaxed it for up to 12 steps, towards 0.12 eV/Å. Atoms tagged 0 stayed where the potentials put them, and those tagged 2 moved as one body. The undoped stacks' and crystalline oxides' values were calculated beforehand in our DFT code, with the same PAW files. A threshold shift is the vacuum step of a blank, which is the same stack with a layer of HfO₂, less this stack's. The learned potential is poor for open 4f shells, so it melted La in place of Pm, and only the DFT relaxation tells the two apart. There Pm is trivalent, with its 4f electrons held in the core, so their levels are left out of the gap.", "check_against_measurements": "This method missed its check: for six elements, differences between mean shifts were 0.32 V off, where 0.25 was allowed and predicting no change gives 0.44. That supports a large change's direction, and not its size. The other quantities are unchecked. No measured shift was compared for Lu. No measured shift was compared for Pm.", "limits": "There is no silicon channel, gate metal or fixed charge, and the layer was put at the interface by hand. The potentials have no explicit long-range electrostatics. PET-MAD's energies favour large dipoles more than r²SCAN's do, so it probably exaggerates differences between layers. The slab's free faces can set its gap. The melt's height is fixed by an assumed volume for each oxide, which the added thickness mostly repeats.", "note": "This is one small glass. Its step scatters from glass to glass by 0.6 to 1.2 V, depending on the layer, so only the mean of many is a prediction. A state's shares are as our DFT code divides it among the atoms, and another division would give other shares.", "caution": "Some of these results are doubtful; see the notes after them.", "zero_of_the_shifts": "The blank only adds HfO₂ to HfO₂, which should shift nothing, yet its vacuum step lies 0.26 ± 0.05 V from that of the stack with no layer, for an unknown cause. So the zero of these shifts is unsure by about that much, and those from the blank were mostly more negative than the measured ones.", "threshold_shift_of_all_cells_V": {"mean": -0.48, "standard_error": 0.073, "cells": 127, "mean_from_the_stack_with_no_layer": -0.215}, "r2SCAN": {"vacuum_step_hafnia_less_silica_eV": -1.05, "slab_gap_eV": 4.436, "highest_filled_state_shares": {"Si": 0.0, "O": 0.95, "Hf": 0.05, "Pm": 0.0, "Lu": 0.0}, "lowest_empty_state_shares": {"Si": 0.01, "O": 0.56, "Hf": 0.34, "Pm": 0.05, "Lu": 0.04}, "threshold_shift_V": -0.863, "largest_force_left_eV_per_angstrom": 0.118, "dopants": {"Lu": {"effective_coordination_number": 5.28, "oxygen_bond_angstrom": 2.19, "share_of_its_oxygens_on_Si": 0.52, "share_of_its_oxygens_on_Hf": 0.48}, "Pm": {"effective_coordination_number": 5.4, "oxygen_bond_angstrom": 2.375, "share_of_its_oxygens_on_Si": 0.57, "share_of_its_oxygens_on_Hf": 0.48}}, "Si_O_Si_bridges": 40, "oxygens_on_one_Si": 16, "O_O_bonds": 0}, "structure_from_the_learned_potentials": {"cell_angstrom": [10.5, 10.5, 29.0], "elements": "Si Si O O O O Si Si O Si Si Si O O Si O O O O O Si Si Si O Si Si O O Si Si O Si O O O O O Si Si O O O O O O O O O O O Si O Si O O O Si O O O Si O O O O O O O O Si Si O O O O O O O O Hf Hf O Hf Hf O O Hf O O Hf Hf O O O Hf O O O O O O O Hf O O Hf Hf Hf Hf O O Hf Hf O O O Hf Hf O O O O O O Hf O O Hf Hf O O O O Hf O O Hf O O O Hf O Hf O O O O Pm O Lu O O O Pm Pm O Pm Lu Lu O O Lu O O", "tags": "01010001011101111101010101100000111011110001101110110101101000011001101012222211222222211221121212121111111222211221222111212212121221111122111111111111111111111111", "positions_angstrom": [[0.085, 1.847, 6.131], [1.007, 8.155, 9.17], [5.733, 1.923, 8.794], [4.888, 1.112, 14.329], [9.48, 2.924, 5.5], [9.494, 8.159, 6.071], [8.336, 3.964, 6.127], [3.382, 1.431, 13.91], [6.788, 7.422, 5.841], [3.619, 3.004, 11.438], [6.942, 1.536, 9.786], [7.553, 9.475, 11.309], [6.843, 3.628, 5.552], [7.027, 2.716, 10.884], [4.427, 7.383, 11.126], [7.301, 0.422, 15.973], [5.84, 6.668, 11.545], [4.039, 8.556, 12.12], [8.656, 5.58, 6.023], [8.073, 6.774, 13.339], [0.212, 9.227, 6.422], [9.867, 4.732, 10.866], [4.4, 2.756, 8.399], [9.81, 3.915, 12.264], [8.275, 7.118, 6.503], [8.693, 7.066, 9.588], [1.013, 8.966, 10.596], [4.267, 8.167, 5.06], [3.259, 9.254, 5.81], [3.869, 7.798, 8.178], [1.657, 8.867, 5.699], [5.261, 3.991, 5.813], [9.0, 0.817, 18.212], [8.598, 5.649, 10.393], [2.609, 7.922, 15.263], [4.216, 2.88, 5.188], [7.583, 9.011, 17.893], [6.761, 9.498, 16.55], [6.594, 6.219, 12.898], [3.701, 3.062, 9.828], [1.594, 2.156, 5.582], [10.28, 0.24, 5.935], [2.362, 7.375, 8.606], [4.668, 7.863, 9.58], [3.265, 1.632, 12.248], [8.092, 7.309, 8.123], [8.406, 1.506, 9.114], [0.952, 10.499, 16.682], [7.077, 2.293, 13.478], [3.715, 9.208, 7.381], [6.536, 3.234, 12.316], [7.889, 8.158, 10.444], [5.203, 6.975, 5.739], [7.119, 4.684, 12.69], [8.313, 3.641, 7.707], [0.665, 0.81, 11.873], [0.242, 9.795, 11.785], [0.012, 2.103, 7.733], [10.273, 7.147, 9.29], [4.516, 6.73, 7.179], [3.172, 1.799, 5.859], [5.078, 5.465, 5.113], [3.427, 1.845, 7.47], [0.675, 5.684, 11.036], [10.055, 3.596, 9.734], [3.462, 0.288, 5.303], [4.916, 3.97, 7.426], [3.256, 6.234, 11.218], [6.745, 0.077, 10.446], [9.313, 2.744, 8.601], [2.002, 5.529, 11.932], [0.502, 9.185, 8.041], [8.835, 6.196, 16.125], [4.419, 4.27, 22.127], [1.942, 2.515, 23.885], [4.751, 6.02, 23.939], [10.001, 2.513, 23.94], [1.942, 6.018, 23.886], [0.344, 8.989, 13.229], [9.987, 5.758, 17.672], [3.308, 9.517, 22.412], [7.191, 9.519, 23.884], [5.896, 7.766, 23.514], [0.645, 4.262, 23.515], [4.419, 0.768, 22.128], [1.891, 7.768, 21.926], [0.644, 7.764, 23.513], [0.797, 4.855, 16.484], [0.897, 2.543, 19.161], [0.647, 0.763, 23.515], [8.559, 9.516, 22.412], [0.747, 5.775, 19.444], [4.937, 2.579, 16.663], [9.671, 0.765, 22.127], [4.484, 2.455, 18.545], [7.141, 7.764, 21.927], [10.159, 7.708, 18.397], [1.942, 9.515, 23.885], [0.651, 9.739, 19.345], [7.193, 6.019, 23.886], [8.898, 4.232, 18.225], [2.978, 9.558, 20.33], [7.553, 4.401, 19.642], [10.281, 2.567, 14.775], [5.787, 0.907, 19.024], [1.461, 7.778, 19.701], [1.93, 4.21, 19.806], [3.308, 6.02, 22.412], [5.894, 0.766, 23.514], [4.75, 9.516, 23.939], [7.189, 2.515, 23.884], [1.251, 9.277, 15.048], [9.858, 9.611, 17.673], [10.002, 6.014, 23.937], [1.891, 4.267, 21.929], [5.353, 7.857, 19.484], [8.558, 2.513, 22.413], [8.558, 6.014, 22.412], [4.748, 2.52, 23.94], [8.28, 9.462, 20.306], [3.166, 4.207, 18.21], [9.825, 8.886, 15.722], [9.669, 4.262, 22.128], [8.198, 2.566, 20.301], [3.308, 2.519, 22.412], [7.141, 0.766, 21.928], [3.217, 2.503, 20.334], [5.893, 4.268, 23.516], [6.373, 2.111, 15.384], [7.139, 4.268, 21.929], [8.366, 6.117, 20.33], [1.891, 0.769, 21.927], [9.67, 7.765, 22.125], [7.312, 7.753, 19.667], [6.795, 6.121, 18.386], [5.581, 4.085, 19.274], [7.656, 0.775, 19.652], [3.079, 0.911, 18.266], [4.42, 7.768, 22.125], [10.001, 9.514, 23.939], [1.817, 0.826, 19.832], [3.219, 5.905, 20.308], [4.606, 5.968, 18.758], [7.093, 4.005, 15.612], [4.642, 6.156, 16.813], [4.935, 3.54, 12.185], [2.832, 7.68, 18.339], [4.733, 8.95, 14.169], [2.3, 3.883, 11.803], [8.602, 8.68, 13.952], [1.729, 5.731, 13.484], [5.552, 6.388, 14.142], [6.984, 8.352, 15.412], [1.027, 2.36, 16.656], [2.846, 5.592, 15.481], [2.547, 2.667, 14.55], [9.073, 4.532, 14.457], [0.833, 2.527, 12.935], [6.673, 6.104, 16.112], [6.842, 9.248, 12.737], [2.585, 0.052, 14.231], [4.143, 9.42, 18.532], [5.158, 9.526, 16.682], [9.077, 9.86, 11.787]]}, "structure_after_r2SCAN": {"cell_angstrom": [10.5, 10.5, 29.0], "elements": "Si Si O O O O Si Si O Si Si Si O O Si O O O O O Si Si Si O Si Si O O Si Si O Si O O O O O Si Si O O O O O O O O O O O Si O Si O O O Si O O O Si O O O O O O O O Si Si O O O O O O O O Hf Hf O Hf Hf O O Hf O O Hf Hf O O O Hf O O O O O O O Hf O O Hf Hf Hf Hf O O Hf Hf O O O Hf Hf O O O O O O Hf O O Hf Hf O O O O Hf O O Hf O O O Hf O Hf O O O O Pm O Lu O O O Pm Pm O Pm Lu Lu O O Lu O O", "tags": "01010001011101111101010101100000111011110001101110110101101000011001101012222211222222211221121212121111111222211221222111212212121221111122111111111111111111111111", "positions_angstrom": [[0.085, 1.847, 6.131], [1.036, 8.18, 9.172], [5.733, 1.923, 8.794], [5.019, 1.194, 14.354], [9.48, 2.924, 5.5], [9.494, 8.159, 6.071], [8.336, 3.964, 6.127], [3.496, 1.377, 13.897], [6.788, 7.422, 5.841], [3.674, 3.008, 11.435], [6.956, 1.589, 9.79], [7.651, 9.54, 11.353], [6.843, 3.628, 5.552], [7.054, 2.864, 10.78], [4.485, 7.407, 11.132], [7.574, 0.599, 15.849], [5.936, 6.714, 11.469], [4.149, 8.554, 12.168], [8.656, 5.58, 6.023], [8.197, 6.822, 13.272], [0.212, 9.227, 6.422], [9.936, 4.778, 10.842], [4.4, 2.756, 8.399], [9.853, 3.94, 12.222], [8.275, 7.118, 6.503], [8.716, 7.118, 9.592], [1.101, 9.029, 10.575], [4.267, 8.167, 5.06], [3.259, 9.254, 5.81], [3.869, 7.798, 8.178], [1.657, 8.867, 5.699], [5.261, 3.991, 5.813], [9.435, 1.142, 18.043], [8.652, 5.712, 10.423], [2.777, 7.886, 15.296], [4.216, 2.88, 5.188], [7.896, 9.337, 17.829], [7.033, 9.699, 16.469], [6.694, 6.323, 12.831], [3.713, 3.076, 9.823], [1.594, 2.156, 5.582], [10.28, 0.24, 5.935], [2.362, 7.375, 8.606], [4.661, 7.899, 9.579], [3.422, 1.626, 12.241], [8.092, 7.309, 8.123], [8.421, 1.505, 9.119], [1.205, 10.681, 16.542], [7.141, 2.366, 13.355], [3.715, 9.208, 7.381], [6.579, 3.338, 12.232], [7.942, 8.264, 10.412], [5.203, 6.975, 5.739], [7.169, 4.768, 12.662], [8.313, 3.641, 7.707], [0.792, 0.81, 12.033], [0.375, 9.803, 11.818], [0.012, 2.103, 7.733], [10.3, 7.18, 9.322], [4.516, 6.73, 7.179], [3.172, 1.799, 5.859], [5.078, 5.465, 5.113], [3.427, 1.845, 7.47], [0.754, 5.714, 11.09], [10.074, 3.653, 9.688], [3.462, 0.288, 5.303], [4.916, 3.97, 7.426], [3.338, 6.232, 11.233], [6.811, 0.18, 10.569], [9.313, 2.744, 8.601], [2.1, 5.516, 11.97], [0.502, 9.185, 8.041], [9.158, 6.286, 15.953], [4.785, 4.539, 22.036], [2.308, 2.783, 23.793], [5.117, 6.288, 23.847], [10.367, 2.781, 23.848], [2.309, 6.286, 23.794], [0.524, 8.931, 13.212], [10.286, 5.954, 17.557], [3.674, 9.785, 22.32], [7.557, 9.787, 23.792], [6.262, 8.034, 23.422], [1.011, 4.531, 23.423], [4.785, 1.036, 22.036], [2.257, 8.036, 21.835], [1.01, 8.032, 23.422], [1.167, 4.926, 16.591], [1.235, 2.782, 19.113], [1.013, 1.032, 23.423], [8.925, 9.784, 22.32], [1.073, 6.015, 19.359], [5.146, 2.832, 16.546], [10.037, 1.033, 22.035], [4.79, 2.707, 18.435], [7.508, 8.032, 21.835], [10.446, 7.908, 18.314], [2.308, 9.784, 23.793], [0.999, 9.965, 19.252], [7.559, 6.287, 23.795], [9.24, 4.406, 18.128], [3.334, 9.816, 20.266], [7.894, 4.639, 19.566], [10.208, 2.79, 14.79], [6.205, 1.246, 18.876], [1.794, 7.996, 19.626], [2.269, 4.465, 19.706], [3.674, 6.288, 22.321], [6.26, 1.034, 23.423], [5.116, 9.785, 23.847], [7.555, 2.784, 23.792], [1.491, 9.29, 15.003], [10.168, 9.803, 17.6], [10.368, 6.282, 23.845], [2.257, 4.535, 21.837], [5.73, 8.11, 19.404], [8.924, 2.782, 22.321], [8.925, 6.283, 22.32], [5.114, 2.788, 23.848], [8.657, 9.74, 20.192], [3.553, 4.522, 18.162], [10.051, 9.008, 15.703], [10.035, 4.53, 22.036], [8.577, 2.816, 20.208], [3.675, 2.787, 22.32], [7.507, 1.034, 21.836], [3.567, 2.77, 20.239], [6.26, 4.536, 23.424], [6.538, 2.234, 15.277], [7.505, 4.536, 21.837], [8.713, 6.361, 20.232], [2.257, 1.037, 21.835], [10.036, 8.034, 22.033], [7.676, 8.01, 19.583], [7.15, 6.37, 18.28], [5.949, 4.324, 19.17], [8.05, 1.05, 19.511], [3.453, 1.111, 18.223], [4.786, 8.037, 22.034], [10.367, 9.782, 23.847], [2.175, 1.057, 19.75], [3.556, 6.189, 20.227], [4.947, 6.193, 18.671], [7.258, 4.156, 15.487], [4.921, 6.353, 16.734], [4.977, 3.635, 12.144], [3.16, 7.944, 18.273], [4.949, 8.964, 14.165], [2.342, 3.863, 11.808], [8.821, 8.694, 13.942], [1.92, 5.66, 13.545], [5.699, 6.579, 14.096], [7.227, 8.466, 15.421], [0.708, 2.489, 16.749], [3.07, 5.654, 15.543], [2.509, 2.472, 14.574], [9.088, 4.668, 14.283], [0.876, 2.586, 13.029], [6.941, 6.263, 16.038], [6.975, 9.268, 12.792], [2.907, -0.119, 14.13], [4.482, 9.645, 18.472], [5.431, 9.731, 16.591], [9.204, 9.866, 11.822]]}, "notes_on_the_results": {"known_limit": "Where our DFT code holds a lanthanide's 4f shell in the core, it uses pslibrary's PAW files with an added f projector. That projector was set by agreement with VASP, so a repeat in VASP isn't wholly independent. "}, "run_times": ["melt and quench of 2 cells with the learned potential PET-MAD, 64 runs (164 atoms): 2,799 to 5,466 s each on 4 vCPUs (AMD EPYC, Intel Xeon).", "r²SCAN relaxation in our DFT code, 128 runs (164 atoms): 192 to 1,588 s each on 16 vCPUs (AMD EPYC, Intel Xeon).", "HSE06 single point in our DFT code, 4 runs (164 atoms): 889 to 1,066 s each on 16 vCPUs (Intel Xeon)."]}